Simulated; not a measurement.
{"formula": "Sc6CSb2", "space_group": "Fm-3m", "property": "orbital make-up of the electronic states", "method": {"name": "r²SCAN, with Löwdin's projections of the states", "program": "our DFT code", "known_error": "In our tests on 61 crystals, our DFT code and VASP agreed within 0.05 eV on a centre and 1 point on a share nine times in ten, but another choice of orbitals often changes a share by 10 to 60% of itself, and typically moves a centre by 0.1 eV, or by 0.3 for an early metal's d and 0.7 for a metal's p."}, "notes": ["Our DFT code projects the states on free atoms' orbitals, made orthogonal by Löwdin's method, and our own script averages over energy, so counts and shares are approximate.", "A shell's centre is the mean energy of the middle 80% of its filled states, over all its element's atoms, and its marks are the means around their 10% and 90% points. Its count includes its share of the bonds, so a formally empty shell has one too.", "Energies are from the Fermi level, and states are counted down to −17 eV. A shell may have gaps between its marks, so its centre is a mean and needn't be a level. Weight in a distant band can pull a mark far out, and the centre too.", "Densities of states are of both spins, and are converged to about 5%, except beside narrow peaks and in dips. Those at the Fermi level are averaged over about 0.1 eV, so beside a steep edge they take in its tail.", "The rest of the states lies in shells that aren't named, such as most elements' outer s, or in no orbital, as between the atoms. Most metals' empty p shells aren't projected on, so their neighbours' counts and shares take in part of that weight.", "The d shell of Sc is wide enough to take in part of the neighbours' states, so its weight in the filled states and at the Fermi level can be too high.", "These states are calculated without spin–orbit coupling, which would split Sb 5p."], "caution": "The crystal's structure or ground state is in some doubt; see the notes after the results.", "values": {"filled_shells": {"Sc 3d": {"electrons_per_atom": 1.9, "centre_eV": -1.95, "lower_mark_eV": -5.9, "upper_mark_eV": -0.2}, "C 2p": {"electrons_per_atom": 3.5, "centre_eV": -3.17, "lower_mark_eV": -4.6, "upper_mark_eV": -2.2}, "Sb 5s": {"electrons_per_atom": 1.6, "centre_eV": -10.45, "lower_mark_eV": -11.0, "upper_mark_eV": -9.3}, "Sb 5p": {"electrons_per_atom": 4.0, "centre_eV": -3.83, "lower_mark_eV": -5.1, "upper_mark_eV": -2.7}}, "states_at_the_fermi_level_per_eV_per_atom": 0.52, "mean_states_per_eV_per_atom_in_ranges_from_the_fermi_level": {"−1.5 to 0 eV": 0.52, "−0.3 to 0 eV": 0.73, "0 to 0.3 eV": 0.76, "0 to 1.5 eV": 1.02}, "shares_at_the_fermi_level_percent": {"Sc 3d": 86, "Sb 5p": 2, "C 2p": 1, "the rest": 10}, "states_at_the_fermi_level_per_eV_per_atom_of_its_element": {"Sc 3d": 0.68, "C 2p": 0.049, "Sb 5s": 0.009, "Sb 5p": 0.047}}, "structure": {"cell": {"a": 9.017}, "sites": [["Sc", "24e", 0.2496, 0, 0], ["C", "4a", 0, 0, 0], ["Sb", "8c", 0.25, 0.25, 0.25]], "relaxed_in": "r²SCAN", "starting_structure": "a calculated one from the Alexandria database"}, "ground_state": {"method": "r²SCAN", "program": "our DFT code", "energy_above_hull_meV_per_atom": 76, "magnetic_order": "ferromagnetic", "kind_of_order_is_decided_in_this_method": false}, "notes_on_the_results": {"notes": ["Within 1.5 eV of the Fermi level the density of states, per eV and atom and averaged over about 0.1 eV, is highest (1.32) at +0.70 eV. Within 1.5 eV of the Fermi level it is lowest (0.12) at −1.45 eV.", "The remaining notes are on the crystal's structure and ground state.", "The magnetic order is undecided, since the lowest states are too close to rank with confidence. DFT often gives a metal weak moments that the real one lacks, so this one's may not be real."]}, "run_times": {"this_property": ["Our DFT code, r²SCAN single point with density of states (9 atoms, 7×7×7 k-mesh, 13×13×13 k-mesh for the density of states, spin-polarised): 20 s on 16 vCPUs (AMD EPYC)."]}}